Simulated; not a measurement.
{"formula": "Ca2Ni4GeSi3", "space_group": "P-4m2", "property": "orbital make-up of the electronic states", "method": {"name": "r²SCAN, with Löwdin's projections of the states", "program": "our DFT code", "known_error": "In our tests on 61 crystals, our DFT code and VASP agreed within 0.05 eV on a centre and 1 point on a share nine times in ten, but another choice of orbitals often changes a share by 10 to 60% of itself, and typically moves a centre by 0.1 eV, or by 0.3 for an early metal's d and 0.7 for a metal's p."}, "notes": ["Our DFT code projects the states on free atoms' orbitals, made orthogonal by Löwdin's method, and our own script averages over energy, so counts and shares are approximate.", "A shell's centre is the mean energy of the middle 80% of its filled states, over all its element's atoms, and its marks are the means around their 10% and 90% points. Its count includes its share of the bonds, so a formally empty shell has one too.", "Energies are from the Fermi level, and states are counted down to −12 eV, or −17 for Ge 4s, Ge 4p and Si 3p. A shell may have gaps between its marks, so its centre is a mean and needn't be a level. Weight in a distant band can pull a mark far out, and the centre too.", "Densities of states are of both spins, and are converged to about 5%, except beside narrow peaks and in dips. Those at the Fermi level are averaged over about 0.1 eV, so beside a steep edge they take in its tail.", "The rest of the states lies in shells that aren't named, such as most elements' outer s, or in no orbital, as between the atoms. Most metals' empty p shells aren't projected on, so their neighbours' counts and shares take in part of that weight.", "The empty d shell of Ca is projected on for the shares, and not for the counts.", "The d shell of Ca is wide enough to take in part of the neighbours' states, so its weight at the Fermi level can be too high."], "values": {"filled_shells": {"Ni 3d": {"electrons_per_atom": 8.9, "centre_eV": -2.28, "lower_mark_eV": -3.7, "upper_mark_eV": -1.0}, "Ge 4s": {"electrons_per_atom": 1.5, "centre_eV": -9.13, "lower_mark_eV": -11.6, "upper_mark_eV": -3.7}, "Ge 4p": {"electrons_per_atom": 3.2, "centre_eV": -3.74, "lower_mark_eV": -7.8, "upper_mark_eV": -0.6}, "Si 3p": {"electrons_per_atom": 3.3, "centre_eV": -3.35, "lower_mark_eV": -5.9, "upper_mark_eV": -0.6}}, "states_at_the_fermi_level_per_eV_per_atom": 0.48, "mean_states_per_eV_per_atom_in_ranges_from_the_fermi_level": {"−1.5 to 0 eV": 0.63, "−0.3 to 0 eV": 0.58, "0 to 0.3 eV": 0.44, "0 to 1.5 eV": 0.39}, "shares_at_the_fermi_level_percent": {"Ni 3d": 42, "Si 3p": 26, "Ca 3d": 15, "Ge 4p": 7, "Ge 4s": 1, "the rest": 10}, "states_at_the_fermi_level_per_eV_per_atom_of_its_element": {"Ca 3d": 0.35, "Ni 3d": 0.5, "Ge 4s": 0.026, "Ge 4p": 0.31, "Si 3p": 0.42}}, "structure": {"cell": {"a": 3.989, "c": 9.566}, "sites": [["Ca", "2g", 0, 0.5, 0.2485], ["Ni", "1a", 0, 0, 0], ["Ni", "1b", 0.5, 0.5, 0], ["Ni", "2g", 0, 0.5, 0.6322], ["Ge", "1c", 0.5, 0.5, 0.5], ["Si", "1d", 0, 0, 0.5], ["Si", "2g", 0, 0.5, 0.8778]], "relaxed_in": "r²SCAN", "starting_structure": "a calculated one from the Alexandria database"}, "ground_state": {"method": "r²SCAN", "program": "our DFT code", "energy_above_hull_meV_per_atom": 39, "magnetic_order": "none"}, "notes_on_the_results": {"notes": ["Within 1.5 eV of the Fermi level the density of states, per eV and atom and averaged over about 0.1 eV, is highest (0.82) at −0.45 eV. Within 1.5 eV of the Fermi level it is lowest (0.29) at the upper end of that range."]}, "run_times": {"this_property": ["Our DFT code, r²SCAN single point with density of states, 2 runs (10 atoms, 324 k-points, 2,023-point k-mesh for the density of states): 28 to 29 s each on 16 vCPUs (AMD EPYC).", "Of these, the runs added for the analysis of the shells (methods run: r²SCAN) used 7.5 vCPU-minutes.", "Of these, the runs added for the analysis of the Fermi level (methods run: r²SCAN) used 7.7 vCPU-minutes.", "A calculation may also rest on runs that weren't added for it."]}}